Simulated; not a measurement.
{"film": "amorphous HfAl₂O₅", "guest": "Ga", "method": "Plane-wave PAW DFT in our DFT code, at Γ, in fixed periodic cells with one added atom of the guest. Many starts were proposed by a learned potential, and r²SCAN found every structure here, with a cutoff of 330 eV, coarse grids and a held total spin. Energies are single points at those structures, with a free spin and the program's search for lower electronic states, in r²SCAN, r²SCAN+rVV10 and PBEsol at 570 eV, and in HSE06 and DD-PBE0 at 510 eV. (The cutoffs are smooth, and the program's warnings quote their upper ends, 10% higher.) Another method may prefer another site, spin or path than r²SCAN's. DD-PBE0 is PBE0 with 1/ε∞ of exact exchange, here 0.3. A full shell with a wide gap was tested for a magnetic state only in r²SCAN. There is no spin–orbit coupling, and no thermal or zero-point term. A cell's highest filled and lowest empty Kohn–Sham levels are given where they lie at the guest, shifted for its images, which can put them outside the gap.", "cells": "The film is modelled by 6 periodic cells, with no surface, which were chosen from 8 for a low energy and a wide gap. First the learned potential PET-MAD-S 1.6 quenched them from the melt at a median rate of about 70 K/ps, with springs to keep hot anions from pairing. r²SCAN, in an earlier build of our DFT code, then aged each by keeping whichever of over 100 local disturbances lowered it, and r²SCAN+rVV10 relaxed it to zero stress. This record uses 2 of them.", "check_against_measurements": "We found no measured energy of solution or charge level to check these against. Ten ions' bonds in silica, two silicate glasses and As₂Se₃ were a mean of 3.7% from those in X-ray absorption, and mostly too long, which missed our mark of 3%. The measured ions have compensating charges nearby, which these lack, and six are in a glass of another composition.", "known_errors": "Cells scatter by a median 0.14 eV, and in 10 trials another seed's first search moved the stablest energy by a mean of 0.15 eV (each about 6% of a typical one), and at worst by 0.65 eV. In cells four times as large, 9 energies at charge +1 moved by a mean of 0.02 eV (about 1%), 16 at +2 by 0.10 eV (2%), and 10 at higher charges by 0.25 eV (5%), and at worst by 0.53 eV. About a tenth of charged sites have a potential that is centred away from the guest, and can be further off. VASP's r²SCAN, at the same structures, differed from 21 energies of solution by a mean of 0.04 eV (1.5%). A search twice as hard found a site over 0.1 eV lower for 16 of 81 charges, and ended that much higher for 3. Real films have rarer and deeper sites, and other defects, than a few small cells do, and their density may differ.", "film_alone": {"atoms_in_a_cell": {"Al": 28, "Hf": 14, "O": 70}, "density_g_per_cm3": 5.83, "r²SCAN_permittivity_at_Γ_as_a_median_of_three_cells": {"static": 13.56, "optical": 3.38}, "gap_at_Γ_eV": {"r²SCAN": 4.77, "r²SCAN+rVV10": 4.72, "PBEsol": 4.12, "HSE06": 5.89, "DD-PBE0": 7.15}}, "definitions": "An energy of solution is that of moving one atom from its own crystal (orthorhombic (α) Ga, relaxed in each semilocal method on a dense mesh), or from the vacuum, to the lowest site found in a cell. Any electrons go to or from the middle of that method's gap. A real contact sets another Fermi level, and each eV higher adds the charge × 1 eV, so a negative energy needn't mean that the metal dissolves. A charge is the whole cell's, and needn't be the guest's oxidation state. Its images are corrected by Kumagai and Oba's scheme. Charges from 0 to +3 were tried. A learned potential relaxed over 100 starts in a cell, in its voids and its bonds, and at each charge r²SCAN relaxed the lowest few and some others. In cell 1 r²SCAN also started from low sites found there for Co, Mg and Al. In cell 2 r²SCAN also started from low sites found there for Ru, Ta and Ti. The guest replaces no atom, so a slow reaction with the film could end lower. A charge has values only if r²SCAN leaves no loose electron, hole or spin in the film in at least half of the cells, though the film's own bonds may take up or give a pair of electrons. A level under 0 or over the gap lies in a band. Two of the film's atoms count as bonded up to 0.33 Å over their covalent radii's sum, unless both are Si, Ge, B or P and they share two or more N, O or C neighbours. A bond is listed as broken or made only if their distance also changes by over 0.5 Å, and a metal's contacts with metals, Si or Ge aren't listed.", "stablest_charge_at_mid-gap": {"r²SCAN": "+3", "r²SCAN+rVV10": "+3", "PBEsol": "+3", "HSE06": "+3", "DD-PBE0": "+3"}, "its_mean_energy_of_solution_eV": {"from_its_crystal": {"r²SCAN+rVV10": -1.37, "PBEsol": -0.99}, "from_the_free_atom": {"r²SCAN+rVV10": -4.41, "PBEsol": -4.05, "HSE06": -4.5, "DD-PBE0": -4.87}}, "references'_moments_μB": {"the_free_atom": 1.0}, "mean_charge_levels_over_the_valence_edge_eV": {"r²SCAN": {"+3/+1": 3.15, "+1/0": 3.98}, "r²SCAN+rVV10": {"+3/+1": 3.13, "+1/0": 3.96}, "PBEsol": {"+3/+1": 2.66, "+1/0": 3.65}, "HSE06": {"+3/+1": 4.02, "+1/0": 4.85}, "DD-PBE0": {"+3/+1": 4.78, "+1/0": 5.57}}, "methods_agree_on": {"the_stablest_charge": true, "the_sign_from_its_crystal": true, "the_sign_from_the_free_atom": true}, "by_charge": {"0": {"mean_from_its_crystal_eV": {"r²SCAN": 1.97, "r²SCAN+rVV10": 1.76, "PBEsol": 1.8}, "mean_from_the_free_atom_eV": {"r²SCAN": -0.87, "r²SCAN+rVV10": -1.27, "PBEsol": -1.26, "HSE06": -0.45, "DD-PBE0": -0.46}, "r²SCAN_lowest_sites": {"cell 1": {"from_its_crystal_eV": 2.22, "film's_bonds_changed": {"broken": {"Al–O": 11, "Hf–O": 5}, "made": {"Al–O": 4, "Hf–O": 6}}, "neighbours_Å": "O 1.88, O 2.03, O 2.07, Hf 2.76", "guest's_Bader_charge_e": 0.79, "cell's_moment_μB": 1.0, "guest's_Hirshfeld_moment_μB": 0.01, "atoms_within_3.6_Å_of_the_guest_xyz": "O 1.81 -0.53 -0.02; O -0.15 -1.59 -1.26; O -0.04 0.90 -1.86; O 0.22 1.44 2.17; Al -1.89 -1.76 -0.95; Hf -1.83 1.27 1.63; Al 1.52 -2.23 -0.80; Al -1.78 1.47 -1.81; Al 0.44 -0.17 2.98; Al 0.41 -0.70 -2.92; O -2.55 -0.25 -1.67; Al 0.79 2.61 -1.46; O 0.51 -1.92 2.38; O -1.90 -2.36 0.67; O -2.26 2.14 -0.26; O -1.53 -0.47 2.74; O 0.34 3.19 0.19; O 2.40 1.84 -1.22; Al -1.20 -2.32 2.33"}, "cell 2": {"from_its_crystal_eV": 1.72, "film's_bonds_changed": {"broken": {"Al–O": 9, "Hf–O": 8}, "made": {"Al–O": 13, "Hf–O": 5}}, "neighbours_Å": "O 1.94, O 1.94, O 2.33, O 2.40, Hf 2.62", "guest's_Bader_charge_e": 0.84, "cell's_moment_μB": 1.0, "guest's_Hirshfeld_moment_μB": 0.06, "atoms_within_3.6_Å_of_the_guest_xyz": "O -0.13 -1.90 0.36; O -1.31 0.77 1.20; O 0.99 -0.24 2.09; O -0.56 2.19 -0.80; Hf 2.53 0.27 0.64; O 0.22 -1.48 -2.42; Hf 1.52 -2.39 -0.95; O 1.77 2.38 0.82; Al 1.04 2.88 -0.67; Hf -2.47 2.03 -0.03; Hf -0.77 0.35 3.15; Hf 0.78 -2.36 2.20; O -3.34 0.00 -0.19; O 2.91 -1.76 0.59"}}}, "+1": {"mean_from_its_crystal_eV": {"r²SCAN": 0.37, "r²SCAN+rVV10": 0.15, "PBEsol": 0.21}, "mean_from_the_free_atom_eV": {"r²SCAN": -2.47, "r²SCAN+rVV10": -2.88, "PBEsol": -2.85, "HSE06": -2.35, "DD-PBE0": -2.46}, "r²SCAN_lowest_sites": {"cell 1": {"from_its_crystal_eV": 0.61, "charge_correction_in_that_eV": 0.1, "film's_bonds_changed": {"broken": {"Al–O": 10, "Hf–O": 6}, "made": {"Al–O": 4, "Hf–O": 7}}, "neighbours_Å": "O 1.96, O 2.00, O 2.04, Hf 2.83", "guest's_Bader_charge_e": 0.8, "cell's_moment_μB": 0, "highest_filled_level": {"over_the_film's_valence_edge_eV": 1.44, "share_on_the_guest": 0.37}, "atoms_within_3.6_Å_of_the_guest_xyz": "O 1.87 -0.57 -0.18; O -0.22 -1.56 -1.24; O -0.07 0.93 -1.81; O 0.14 1.49 2.21; Al -1.97 -1.76 -0.93; Al 1.41 -2.29 -0.83; Hf -1.88 1.29 1.67; Al -1.83 1.49 -1.78; Al 0.37 -0.14 2.99; Al 0.34 -0.68 -2.92; O 0.46 -1.90 2.40; Al 0.71 2.67 -1.40; O -2.64 -0.23 -1.61; O -1.94 -2.33 0.69; O -2.32 2.15 -0.22; O -1.59 -0.45 2.75; O 2.36 1.98 -1.02; O 0.25 3.25 0.23; Al -1.24 -2.30 2.35; Hf 3.51 0.45 -0.48; O 2.22 -0.35 2.78; O 1.78 -1.76 -2.58"}, "cell 2": {"from_its_crystal_eV": 0.13, "charge_correction_in_that_eV": 0.11, "film's_bonds_changed": {"broken": {"Al–O": 9, "Hf–O": 8}, "made": {"Al–O": 13, "Hf–O": 5}}, "neighbours_Å": "O 1.92, O 1.94, O 2.26, O 2.31, Hf 2.68", "guest's_Bader_charge_e": 0.91, "cell's_moment_μB": 0, "highest_filled_level": {"over_the_film's_valence_edge_eV": 1.34, "share_on_the_guest": 0.34}, "atoms_within_3.6_Å_of_the_guest_xyz": "O -1.35 0.73 1.15; O -0.19 -1.90 0.32; O 0.93 -0.24 2.05; O -0.58 2.07 -0.86; Hf 2.54 0.31 0.79; O 0.15 -1.50 -2.45; Hf 1.40 -2.43 -1.00; O 1.68 2.33 0.80; Al 0.99 2.85 -0.71; Hf -2.53 1.99 -0.08; Hf -0.85 0.34 3.13; Hf 0.69 -2.37 2.17; O 2.83 -1.65 0.48; O -3.41 -0.02 -0.24"}}}, "+2": {"mean_from_its_crystal_eV": {"r²SCAN": 0.77, "r²SCAN+rVV10": 0.55, "PBEsol": 0.86}, "mean_from_the_free_atom_eV": {"r²SCAN": -2.07, "r²SCAN+rVV10": -2.48, "PBEsol": -2.2, "HSE06": -2.19, "DD-PBE0": -2.43}, "r²SCAN_lowest_sites": {"cell 1": {"from_its_crystal_eV": 0.86, "charge_correction_in_that_eV": 0.44, "film's_bonds_changed": {"broken": {"Al–O": 12, "Hf–O": 6}, "made": {"Al–O": 3, "Hf–O": 6}}, "neighbours_Å": "O 1.89, O 1.93, O 1.99, O 2.05", "guest's_Bader_charge_e": 1.37, "cell's_moment_μB": 1.0, "guest's_Hirshfeld_moment_μB": 0.33, "highest_filled_level": {"over_the_film's_valence_edge_eV": 1.82, "share_on_the_guest": 0.35}, "lowest_empty_level": {"over_the_film's_valence_edge_eV": 3.25, "share_on_the_guest": 0.31}, "atoms_within_3.6_Å_of_the_guest_xyz": "O 1.77 -0.63 -0.17; O -0.14 0.88 -1.71; O 0.04 1.07 1.68; O -0.32 -1.60 -1.24; Al 1.30 -2.36 -0.86; Al -2.06 -1.82 -0.97; Hf -2.12 1.18 1.65; Al 0.26 -0.28 2.91; Al -1.91 1.45 -1.83; O 0.35 -2.00 2.29; Al 0.23 -0.78 -2.96; Al 0.62 2.64 -1.46; O -2.35 2.07 -0.24; O 2.26 1.93 -1.04; O -2.72 -0.28 -1.66; O -2.06 -2.42 0.65; O -1.73 -0.56 2.70; O 0.16 3.29 0.16; Hf 3.41 0.38 -0.55; O 2.10 -0.45 2.79"}, "cell 2": {"from_its_crystal_eV": 0.67, "charge_correction_in_that_eV": 0.4, "film's_bonds_changed": {"broken": {"Al–O": 14, "Hf–O": 14}, "made": {"Al–O": 12, "Hf–O": 12}}, "neighbours_Å": "O 1.90, O 2.03, O 2.06, O 2.26", "guest's_Bader_charge_e": 1.42, "cell's_moment_μB": 1.0, "guest's_Hirshfeld_moment_μB": 0.44, "highest_filled_level": {"over_the_film's_valence_edge_eV": 2.51, "share_on_the_guest": 0.42}, "lowest_empty_level": {"over_the_film's_valence_edge_eV": 3.71, "share_on_the_guest": 0.3}, "atoms_within_3.6_Å_of_the_guest_xyz": "O 0.85 -1.66 0.36; O -1.83 -0.58 -0.65; O -0.56 0.38 1.95; O 1.55 0.80 -1.44; O 2.10 0.54 1.28; Al 0.85 1.50 2.25; Al 2.91 0.72 -0.34; O -1.23 1.79 -2.13; O 0.26 -1.76 -2.49; Al -0.32 -2.88 1.07; Al -2.58 0.87 -1.50; Al 1.06 -2.70 -1.23; O 1.21 3.01 1.14; O -0.56 -3.36 -0.68; Al -3.00 -1.78 0.02; O -0.16 -2.25 2.77; Hf 0.74 1.89 -2.94"}}}, "+3": {"mean_from_its_crystal_eV": {"r²SCAN+rVV10": -1.37, "PBEsol": -0.99}, "mean_from_the_free_atom_eV": {"r²SCAN+rVV10": -4.41, "PBEsol": -4.05, "HSE06": -4.5, "DD-PBE0": -4.87}, "r²SCAN_lowest_sites": {"cell 1": {"charge_correction_in_that_eV": 0.8, "film's_bonds_changed": {"broken": {"Al–O": 13, "Hf–O": 4}, "made": {"Al–O": 7, "Hf–O": 6}}, "neighbours_Å": "O 1.82, O 1.83, O 1.84, O 1.88", "guest's_Bader_charge_e": 1.95, "cell's_moment_μB": 0, "atoms_within_3.6_Å_of_the_guest_xyz": "O 0.21 1.46 -1.08; O 1.74 -0.23 0.50; O -1.04 -0.17 1.51; O -1.32 -0.92 -0.98; Al 1.76 -1.69 1.51; Al -1.94 -1.77 1.25; O 0.63 -2.79 0.71; Al -0.92 -0.69 -2.75; O -1.04 2.58 1.10; Al -3.00 -0.08 -0.92; Hf 2.84 1.28 -0.73; O 1.88 2.49 0.76; Hf -1.25 1.43 2.69; Al -0.66 1.92 -2.67; O -2.16 0.90 -2.41; O 0.65 -1.62 -2.92; Hf 0.31 3.51 -0.27"}, "cell 2": {"from_its_crystal_eV": -1.2, "charge_correction_in_that_eV": 0.58, "film's_bonds_changed": {"broken": {"Al–O": 11, "Hf–O": 14}, "made": {"Al–O": 8, "Hf–O": 14}}, "neighbours_Å": "O 1.85, O 1.86, O 1.91, O 1.96, O 1.98", "guest's_Bader_charge_e": 2.01, "cell's_moment_μB": 0}}}}, "doubts": ["Some of these results are doubtful; see the notes after them."], "notes_on_the_results": {"doubts": ["At charge 0 in cell 1, in r²SCAN, r²SCAN+rVV10, PBEsol, HSE06 and DD-PBE0, an electron lies in the film, away from the guest.", "At charge 0 in cell 1, the film ends 0.92 eV lower in r²SCAN once the guest is taken out again, and that gain isn't counted.", "At charge +1 in cell 1, the film ends 0.92 eV lower in r²SCAN once the guest is taken out again, and that gain isn't counted.", "At charge +2 in cell 1, the film ends 0.92 eV lower in r²SCAN once the guest is taken out again, and that gain isn't counted.", "At charge +2 in cell 2, the film ends 0.47 eV lower in r²SCAN once the guest is taken out again, and that gain isn't counted.", "At charge +3 in cell 2, a site that was lower only by the film's own settling was passed over."]}, "run_times": ["the guest's starting places, by geometry alone, 2 runs: 6 to 8 s each on 4 vCPUs (AMD EPYC 9755, AMD EPYC 9845).", "relaxations with a learned potential, and not DFT, 16 runs (113 atoms): 7 to 34 s each on one shared H100.", "relaxations at each charge, in r²SCAN at the searches' cutoff, in our DFT code, 2 runs (113 atoms): 57 to 85 s each on one H100.", "relaxations at each charge, in r²SCAN at the searches' cutoff, in our DFT code, 11 runs (113 atoms): 115 to 603 s each on 4 vCPUs (AMD EPYC 9755).", "single points in r²SCAN, then r²SCAN+rVV10, then PBEsol, with the search for lower states, in our DFT code, 10 runs (112 to 113 atoms): 82 to 371 s each on 8 vCPUs (AMD EPYC, AMD EPYC 9755).", "single points in HSE06, then DD-PBE0, with the search for lower states, in our DFT code, 2 runs (112 atoms): 20 to 22 s each on one H200.", "relaxations of the film with the guest taken out, in r²SCAN at the searches' cutoff, in our DFT code, 8 runs (112 atoms): 303 to 749 s each on 4 vCPUs (AMD EPYC 9755).", "single points in r²SCAN, with the search for lower states, in our DFT code, 8 runs (112 atoms): 111 to 370 s each on 8 vCPUs (AMD EPYC 9755).", "single points in HSE06, then DD-PBE0, with the search for lower states, in our DFT code, 8 runs (113 atoms): 17 to 43 s each on one H100.", "the free atom in r²SCAN, in our DFT code (1 atoms): 166 s on 8 vCPUs (AMD EPYC).", "the free atom in r²SCAN+rVV10, in our DFT code (1 atoms): 173 s on 8 vCPUs (AMD EPYC).", "the free atom in PBEsol, in our DFT code (1 atoms): 154 s on 8 vCPUs (AMD EPYC).", "the free atom in HSE06, in our DFT code (1 atoms): 164 s on 8 vCPUs (AMD EPYC).", "the free atom in DD-PBE0, in our DFT code (1 atoms): 228 s on 8 vCPUs (AMD EPYC).", "the guest's own crystal, relaxed in r²SCAN, in our DFT code (4 atoms): 36 s on 8 vCPUs (AMD EPYC).", "the guest's own crystal, relaxed in r²SCAN+rVV10, in our DFT code (4 atoms): 31 s on 8 vCPUs (AMD EPYC).", "the guest's own crystal, relaxed in PBEsol, in our DFT code (4 atoms): 22 s on 8 vCPUs (AMD EPYC)."]}